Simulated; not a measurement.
{"fragment": "chd", "formula": "C6H8", "covered_by": "C6H6*, 3 in the cell, or 1.7 a nm²", "abbreviations": {"chd": "1,3-cyclohexadiene, C6H8", "C6H6": "benzene, C6H6"}, "face": "Mo(110)", "about": "Part of a network of reactions for the thermal atomic layer deposition of Mo on itself. The slab was cut from the crystal at rev-vdW-DF2's lattice (a = 3.149 Å), and is 6.7 Å thick, with its lowest 50% of atoms held. In rev-vdW-DF2's tests of this slab with Cl, CO and an adatom, a finer k-mesh than the energies' moved an energy of adsorption by up to 0.03 eV (1.5%), a wider cell (where the site was the same) by 0.02 eV (0.8%), and more held layers by 0.02 eV (0.9%), where the percentages are of those energies' mean size. ", "method": "Plane-wave PAW DFT in our DFT code. rev-vdW-DF2 made the structures and vibrations, from starts that learned potentials proposed, and r²SCAN+rVV10, optB88-vdW and RPBE are single points on those structures. optB88-vdW is close kin to rev-vdW-DF2, so their agreement shows little. RPBE has no dispersion, so it binds large fragments too weakly, to the slab and to each other. A star marks what is adsorbed. Energies are electronic, with no zero-point energy unless they say so. PET-MAD ran with D3 dispersion. The slab is Mo100, with its lowest 50 atoms held, in a cell of 1.75 nm² by 25 Å, with a dipole correction. Its k-mesh is 2×2 shifted for structures and 3×3 for energies, which are extrapolated from a Gaussian smearing of 0.2 eV. Each energy had a search for lower electronic states. rev-vdW-DF2's also tested for a magnet, and the other methods have spin only where it found one. In a bond or a structure the slab's atoms are marked (s) and the layer's (l), and z is from the slab's highest atom under the layer alone. Atoms count as bonded within 1.22 times the sum of their covalent radii plus 0.1 Å, and hollows of different stacking aren't told apart. Wavenumbers are with the slab held still, so by the reduced mass the stretch of a bond to one of its atoms is too low, by up to about half where that atom is much the lighter. The layer is held still too, so the stretch of a heavy atom's bond to one of its light atoms can be several times too low. The layer's copies are spectators, and whatever the equation names is added to them. Every structure has that same count, which stay whole on the slab but are arranged anew, and its energy is taken against the layer alone, as its own search arranged it, which needn't be the lowest way. What is added can squeeze the spectators into the rest of a small cell, which can cost more than on a wide face at this coverage. Only a metal atom that is added, bare or in a complex, may bond to spectators, and not if one of its ligands is their like. Any other bond to one counts as another species, and so as another step. Whether such a layer would form, or last at a process's temperature, isn't tested here.", "the_layer_alone_in_rev-vdW-DF2": {"copies_by_their_bonds": {"C to 1 Mo (×3); C to 2 Mo (×2); C to 3 Mo": 3}}, "known_errors": ["Against 9 binding energies of H, O and small molecules on Ru, Rh and Ir, derived from measurements, the mean absolute error was 0.33 eV (29% of the mean size) in rev-vdW-DF2, 0.49 (43%) in r²SCAN+rVV10, 0.33 (29%) in optB88-vdW and 0.29 (25%) in RPBE. In rev-vdW-DF2, all of them were too strong. RPBE's error is mostly that of NH₃ and two alkanes, which it binds too weakly or not at all. In rev-vdW-DF2, 7 differences between them of over 0.2 eV (0.61 on average) were 25% off, and 100% had the right sign. So rev-vdW-DF2 missed our pass mark (0.2 eV and 25%, with differences under 50% off and 85% right in sign). Trends between faces are barely tested. No measured case had a halogen, a precursor or a large ligand, or was on Mo or a compound.", "That check is of clean faces. Among spectators only two values were checked, water's binding among O on Ru and CO's barrier to burning among O on Rh (with 0.44 of a layer, against the measured 0.5), and the mean absolute error was 0.18 eV (20% of the mean size) in rev-vdW-DF2, 0.33 (37%) in r²SCAN+rVV10, 0.18 (21%) in optB88-vdW and 0.27 (30%) in RPBE. These are too few for a pass.", "A lower arrangement may exist. A fragment that is no step's reactant has seldom had such a start.", "Of 161 random states and tops on covered faces, a search twice as long from another seed found one lower by over 0.1 eV for 29 (18%), by 1.12 eV at most, and only a higher one for 25. It found one for 1 of the 2 that had none.", "In 14 random cases with no spin in the narrower cells, VASP's r²SCAN+rVV10 gave the saddles' heights over their two ends within 0.008 eV of this program's on average (1.0% of their mean size), and 0.04 eV at worst."], "search": "The learned potential PET-MAD relaxed 73 starts, and then 32 changes to the lowest. Some were set aside, as it broke up (4 starts). Another learned potential relaxed the lowest again. DFT relaxed 4 of the proposed structures.", "reaction": "chd(g) → chd*", "its_energy_eV": {"covered": {"rev-vdW-DF2": -2.49, "r²SCAN+rVV10": -2.85, "optB88-vdW": -2.3, "RPBE": -0.58, "range": "2.27 eV, 110% of their mean size (0.55 eV without RPBE)", "signs": "agree"}, "clean": {"rev-vdW-DF2": -2.67, "r²SCAN+rVV10": -3.04, "optB88-vdW": -2.45, "RPBE": -1.0}}, "rise_from_the_clean_face_eV": {"rev-vdW-DF2": 0.18, "r²SCAN+rVV10": 0.19, "optB88-vdW": 0.14, "RPBE": 0.42, "range": "0.28 eV, 120% of their mean size (0.05 eV without RPBE)", "signs": "agree"}, "in_rev-vdW-DF2": {"bonded": "C to 2 Mo (×2); C to 1 Mo; H to 1 Mo (×2); C to 3 Mo", "bonded_on_the_clean_face": "C to 2 Mo (×2); C to 1 Mo (×2); H to 1 Mo (×2); C to 3 Mo", "bonds_to_the_slab_Å": {"C1–Mo(s)": [2.2, 2.56], "C3–Mo(s)": [2.17], "C5–Mo(s)": [2.37, 2.7], "H11–Mo(s)": [2.17], "C13–Mo(s)": [2.42, 2.51, 2.62], "H14–Mo(s)": [2.14]}, "own_bonds_Å": {"C1–C3": 1.45, "C3–C5": 1.48, "C5–C7": 1.54, "C7–C10": 1.53, "C1–C13": 1.47, "C10–C13": 1.53}, "bader_charge_e": -1.1, "bader_charges_e": {"C1": -0.26, "C3": -0.24, "C5": -0.27, "C7": 0.06, "C10": 0.02, "C13": -0.31}, "work_function_eV": {"the_layer_alone": 3.73, "with_it": 3.47}, "wavenumbers_cm-1": "86 109 158 195 228 308 319 431 492 508 588 705 739 785 810 816 862 893 923 977 988 1009 1052 1105 1154 1173 1195 1221 1267 1284 1309 1322 1419 1472 2560 2573 2755 2862 2874 2892 2908 2951", "to_the_nearest_spectators_Å": ["H11–H(l) 1.99", "H9–H(l) 2.15", "H14–H(l) 3.24"], "structure_Å": "C1 0.00 0.00 1.85; H2 0.48 -0.99 2.06; C3 0.76 1.23 1.94; H4 1.83 1.21 2.24; C5 -0.08 2.44 1.99; H6 0.52 3.36 2.17; C7 -1.26 2.32 2.96; H8 -0.87 2.14 3.98; H9 -1.84 3.26 3.00; C10 -2.20 1.17 2.57; H11 -3.05 1.63 1.99; H12 -2.69 0.72 3.46; C13 -1.47 0.10 1.76; H14 -1.93 -0.93 1.91; Mo(s) 0.73 -1.42 -0.16; Mo(s) -0.20 1.17 0.00; Mo(s) -1.16 3.70 -0.14; Mo(s) -2.95 1.17 -0.13; Mo(s) -2.06 -1.38 -0.18; H(l) -4.89 1.22 2.66; H(l) -1.85 5.37 2.60; H(l) -4.13 -3.20 2.62"}, "notes": ["Some of the clean face's values are from a cell of another width."], "run_times": ["a search for a fragment's layers with the learned potential PET-MAD (172 atoms): 2,164 s on 16 vCPUs (Intel Xeon).", "anneals by molecular dynamics, and relaxations with a learned potential, and not DFT (136 atoms): 90 s on one shared H100.", "relaxations with a learned potential, and not DFT, 2 runs (136 to 150 atoms): 2 s each on one shared H100.", "rev-vdW-DF2 relaxation of a slab in our DFT code, 8 runs (136 to 150 atoms): 226 to 540 s each on 16 vCPUs (AMD EPYC, Intel Xeon).", "rev-vdW-DF2 single point on a slab in our DFT code, with a search for lower electronic states, 3 runs (136 to 150 atoms): 68 to 576 s each on 16 vCPUs (AMD EPYC).", "a search for a fragment's poses with the learned potential PET-MAD (114 atoms): 567 s on 16 vCPUs (AMD EPYC).", "a search for a fragment's poses among spectators with the learned potential PET-MAD (150 atoms): 535 s on 16 vCPUs (AMD EPYC).", "r²SCAN+rVV10 single point on a slab in our DFT code, with a search for lower electronic states, 2 runs (136 to 150 atoms): 278 to 573 s each on 16 vCPUs (AMD EPYC, Intel Xeon).", "optB88-vdW single point on a slab in our DFT code, with a search for lower electronic states, 2 runs (136 to 150 atoms): 112 to 305 s each on 16 vCPUs (AMD EPYC, Intel Xeon).", "RPBE single point on a slab in our DFT code, with a search for lower electronic states, 2 runs (136 to 150 atoms): 104 to 171 s each on 16 vCPUs (AMD EPYC, Intel Xeon).", "rev-vdW-DF2 force constants of an adsorbate by finite differences in our DFT code, 3 runs (150 atoms): 987 to 1,780 s each on 16 vCPUs (AMD EPYC, Intel Xeon)."]}